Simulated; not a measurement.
{"formula": "NiCoP2S6", "space_group": "C2", "property": "effective masses", "method": {"name": "r²SCAN+rVV10 without spin–orbit coupling or phonons, as the bare bands' conductivity masses, averaged over each edge's carriers at 300 K", "program": "The DFT code and BoltzTraP2 26.3.1"}, "notes": ["The layers lie in the ab plane.", "A carrier's mass is the harmonic mean over directions.", "The distance to the next band is the least at one k-point, among the states within 0.1 eV of the edge.", "The moments are held in their order, which a real crystal may have lost at 300 K. Another order, even of nearly the same energy, can halve or double a heavy mass.", "The remaining notes are on the crystal's structure and ground state.", "Without a U, the gap in r²SCAN+rVV10 of a compound with moments on an open d shell can be several times too narrow.", "r²SCAN+rVV10 can choose the wrong magnetic order, or give one to a crystal that really has none."], "caution": "Some of these results are doubtful; see the notes after them.", "values": {"electron_mass_mₑ": 17, "electron_masses_by_direction_mₑ": {"at 12° from the normal to the ab plane": 8.8, "at 12° from a": 26, "along b": 38}, "electron_mass_within_layers_mₑ": 29, "electron_density_of_states_mass_mₑ": 12, "effective_density_of_conduction_states_at_300_K_per_cm3": 1e+21, "distance_to_the_next_conduction_band_of_its_spin_eV": 0.38, "hole_mass_mₑ": 2.8, "hole_masses_by_direction_mₑ": {"along b": 1.5, "at 17° from the normal to the bc plane": 3.6, "at 17° from c": 8.2}, "hole_mass_within_layers_mₑ": 2.2, "hole_density_of_states_mass_mₑ": 4.7, "effective_density_of_valence_states_at_300_K_per_cm3": 2.6e+20, "distance_to_the_next_valence_band_of_its_spin_eV": 0.0}, "structure": {"cell": {"a": 5.844, "b": 10.13, "c": 6.621, "beta": 107.02}, "sites": [["Ni", "2a", 0, 0, 0], ["Co", "2a", 0, 0.3334, 0], ["P", "4c", 0.0579, 0.6665, 0.1712], ["S", "4c", 0.2405, 0.164, 0.2414], ["S", "4c", 0.2544, 0.4977, 0.241], ["S", "4c", 0.253, 0.3378, 0.7584]], "relaxed_in": "r²SCAN+rVV10", "starting_structure": "a calculated one from the Alexandria database"}, "ground_state": {"method": "r²SCAN+rVV10", "program": "dft", "energy_above_hull_meV_per_atom": 26, "magnetic_order": "antiferromagnetic"}, "notes_on_the_results": {"notes": ["The gap of these bands, 1.05 eV, is well under HSE06's, 2.87, but HSE06 can overstate the gaps of such compounds, so either may be the nearer.", "The magnetic cell is twice as large as the crystal's primitive cell. That folds the bands, so the next band can be the same one, brought from another wavevector."], "on_the_method": {"known_error": "We have no test on magnets or on bands as narrow as its electrons', whose masses depend strongly on the functional, and whose real carriers often hop as small polarons."}}, "run_times": {"this_property": ["r²SCAN+rVV10 single point with band energies, 7 runs (20 atoms, 120 k-points, spin-polarised): from 26 s (bands at 1 k-point) to 2.8 min (bands at 320 k-points) on 16 vCPUs (AMD EPYC), summing to 9.2 min.", "BoltzTraP2, band interpolation and Boltzmann transport (20 atoms, 12 bands, 594 irreducible k-points): 22 s on 4 vCPUs (Intel Xeon).", "Together these used 2.5 vCPU-hours."]}}